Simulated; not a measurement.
{"formula": "K3PrBi2Se6", "space_group": "C2/m", "property": "electric field gradients and quadrupole couplings", "method": {"name": "r²SCAN+rVV10", "program": "our DFT code", "known_error": "In our tests on 74 crystals, 83 quadrupole couplings of various elements lay typically 10% from the measured ones, and within 25% four times in five, though small ones can be far off."}, "notes": ["The gradients are for atoms at rest. Vzz is the tensor's principal value of largest size. A coupling is the size of eQVzz/h, for the isotope's tabulated quadrupole moment Q (Stone, IAEA, INDC(NDS)-0833, 2021, and for Bi arXiv:2503.19488). A site's number counts its element's sites in the structure's order. The gradients are calculated with harder PAW data than usual, which can change the gradients at elements other than Bi by about a tenth.", "Spin–orbit coupling is left out, which can move the gradients at and beside Bi. In our tests it moved some heavy elements' by next to nothing, and Bi's in Bi₂Se₃ by over half.", "Any hyperfine field from the 4f moments of Pr is left out.", "The remaining notes are on the crystal's structure and ground state.", "Pr is calculated as trivalent, with its 4f electrons held in the core, so their moment and levels are left out. Its PAW file is pslibrary's, regenerated with an added f projector that was set by agreement with VASP.", "Without spin–orbit coupling, the gap in r²SCAN+rVV10 of a compound of Pb, Bi or Po can be far wider than the real one, as it is in PbTe and Bi₂Te₃.", "With spin–orbit coupling a gap in r²SCAN+rVV10 is usually too narrow, so it needn't be nearer the real one than the gap without.", "The ground state's values with spin–orbit coupling are our DFT code's without it, plus the changes that VASP finds in r²SCAN, since our DFT code can't add it with our PAW files that hold 4f electrons in the core."], "caution": "The crystal's structure or ground state is in some doubt; see the notes after the results.", "values": {"sites": {"K1": {"Vzz_1e21_V_per_m2": -1.25, "asymmetry": 0.14, "isotope": "39K", "quadrupole_coupling_size_MHz": 1.82, "highest_NQR_line_MHz": 0.913}, "K2": {"Vzz_1e21_V_per_m2": -1.16, "asymmetry": 0.14, "isotope": "39K", "quadrupole_coupling_size_MHz": 1.69, "highest_NQR_line_MHz": 0.847}, "Pr": {"Vzz_1e21_V_per_m2": null}, "Bi": {"Vzz_1e21_V_per_m2": -2.26, "asymmetry": 0.0, "Vzz_axis": "at 56° to its shortest bond (to Se)", "isotope": "209Bi", "quadrupole_coupling_size_MHz": 23.0, "highest_NQR_line_MHz": 3.84}, "Se1": {"Vzz_1e21_V_per_m2": -14.0, "asymmetry": 0.11}, "Se2": {"Vzz_1e21_V_per_m2": -14.1, "asymmetry": 0.11}}}, "structure": {"cell": {"a": 7.435, "b": 12.881, "c": 7.991, "beta": 108.07}, "sites": [["K", "2a", 0, 0, 0], ["K", "4g", 0, 0.3329, 0], ["Pr", "2d", 0, 0.5, 0.5], ["Bi", "4h", 0, 0.1667, 0.5], ["Se", "4i", 0.235, 0, 0.7159], ["Se", "8j", 0.2403, 0.3315, 0.7156]], "relaxed_in": "r²SCAN+rVV10", "starting_structure": "a calculated one from the Alexandria database"}, "ground_state": {"method": "r²SCAN+rVV10", "program": "our DFT code", "energy_above_hull_meV_per_atom": 1, "magnetic_order_without_4f_moments": "none"}, "notes_on_the_results": {"notes": ["In 10²¹ V/m², Vzz comes out as +3.57 (asymmetry 0.02) at Pr. That isn't given as a value, since the 4f electrons are frozen as a round shell, which leaves out their own gradient.", "By Löwdin's projections, Bi's p orbital along the axis of Vzz holds 0.76 electrons, and the two across it 0.74 each on average. These counts move charge from anions to cations, so they compare only between sites with like neighbours, and to about 0.03 electron. In our tests an imbalance of under 0.2 electron followed the gradient poorly.", "The remaining notes are on the crystal's structure and ground state.", "The ground state's band edges weren't searched for again with spin–orbit coupling, so its gap with that may be too wide."]}, "run_times": {"this_property": ["Our DFT code, r²SCAN+rVV10 single point with electric field gradients (12 atoms, 108 k-points, 800 eV cutoff): 1.7 min on 16 vCPUs (Intel Xeon).", "Our DFT code, r²SCAN+rVV10 single point (12 atoms, 108 k-points): 10 s on 16 vCPUs (AMD EPYC).", "Together these used 30 vCPU-minutes."]}}